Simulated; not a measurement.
{"material": "amorphous Mg₀.₈Si₀.₂O₁.₀₃N₀.₁₁ on 4H-SiC", "family": "amorphous insulators on GaN and silicon carbide", "design": {"channel": "4H-SiC", "host": "Mg", "guest": "Si", "share": 0.2, "nitrogen": 0.1}, "what": "one periodic stack of amorphous Mg₀.₈Si₀.₂O₁.₀₃N₀.₁₁ and 4H-SiC(0001), with two interfaces", "formula": "Mg44C120H24N8O66Si131", "method": "Quenched from the melt with the learned potential PET-MAD, and partly relaxed in r²SCAN with the channel's inner planes held. The barriers use this stack's line-up, HSE06 edges for the channel, and dielectric-dependent PBE0 edges for the vibrating glass. The channel is two mirrored halves, whose backs are capped with hydrogen and face each other across a gap.", "check_against_measurements": {"summary": "Barriers for holes were compared with 18 photoemission values from three groups, mostly of simple oxides on GaN. A change of insulator within one group's values was 0.63 eV off, against 1.03 eV for predicting no change, but among the metal oxides alone it was hardly better than predicting no change. Barriers for electrons failed the same check (1.6 eV off, no better than no change), and oxynitrides, the interface's own dipole and the other properties are unchecked.", "properties": {"barrier for holes": {"bar": "missed, with an error in a change of 0.63 eV, where 0.5 was allowed and predicting no change gives 1.03", "least_change_taken_as_resolved": "0.65 eV"}}, "failed": {"barrier for electrons": "an error in a change of 1.63 eV, against a bar of 0.50 and 1.60 for predicting no change"}}, "known_limit": "Against 12 measured cases on GaN and SiC, ten of this method's conduction edges were within about 0.8 eV, as often high as low. MgO's was about 3 eV too low, and that of an oxide of Al and Ti 1.5 eV too high. So a change in the barrier for electrons between insulators was no better than predicting none.", "caveats": ["By our own rule, a cell is partly crystallised if its cations' strongest Bragg peak is over half a perfect crystal's. Glassy ones have 0.15 to 0.4 of it, and some lie between.", "The hybrid's gaps of these glasses can miss those of real films by about 2 eV either way. Silica's is 9.9 eV against a measured 8.9 (Afanas'ev and Stesmans, 2000), and MgO's barriers on GaN are 2.3 eV for holes and 0.1 for electrons, against a measured 1.2 and 2.8 (Supardan and colleagues, 2019)."], "why_null": "On GaN, this method put the conduction edge about 3 eV too low for MgO, and 1.5 eV too high for an oxide of Al and Ti, so it gives no barrier for electrons for insulators like those.", "quench_ps": 13.8, "partly_crystallised": false, "strongest_bragg_peak_of_the_cations": 0.345, "barriers_ev": {"electrons": null, "holes": 2.294}, "r2scan_gap_at_one_k_point_ev": 2.054, "largest_force_left_ev_angstrom": 0.096, "structure_from_learned_potential": {"lattice_angstrom": [[9.228, 5.328, 0.0], [-9.228, 5.328, 0.0], [0.0, 0.0, 45.447]], "sites_fractional": [["Si", 0.0014, 0.5015, 0.6036], ["Si", 0.168, 0.8375, 0.6024], ["Si", 0.001, 0.9998, 0.602], ["Si", 0.166, 0.3349, 0.604], ["Si", 0.336, 0.6696, 0.6019], ["Si", 0.3344, 0.1709, 0.6041], ["Si", 0.4987, 0.5004, 0.603], ["Si", 0.6659, 0.8325, 0.6001], ["Si", 0.5005, 0.0019, 0.6014], ["Si", 0.6699, 0.3348, 0.6047], ["Si", 0.8299, 0.6639, 0.6055], ["Si", 0.8326, 0.1675, 0.6025], ["C", 0.1682, 0.6683, 0.5899], ["C", 0.3347, 0.0039, 0.5893], ["C", 0.167, 0.1689, 0.5893], ["C", 0.3319, 0.5013, 0.5895], ["C", 0.4998, 0.8344, 0.5878], ["C", 0.5025, 0.3343, 0.5899], ["C", 0.6663, 0.6663, 0.589], ["C", 0.8338, 0.0006, 0.5889], ["C", 0.6669, 0.1681, 0.5892], ["C", 0.835, 0.5008, 0.5899], ["C", 0.998, 0.8318, 0.5892], ["C", 0.0004, 0.3351, 0.5895], ["Si", 0.1665, 0.6665, 0.5477], ["Si", 0.3335, 0.0012, 0.5476], ["Si", 0.1669, 0.1672, 0.5478], ["Si", 0.3328, 0.5, 0.5477], ["Si", 0.4996, 0.8331, 0.5466], ["Si", 0.5007, 0.3333, 0.5481], ["Si", 0.667, 0.6662, 0.5476], ["Si", 0.8337, 0.0002, 0.5472], ["Si", 0.6667, 0.1676, 0.5476], ["Si", 0.8335, 0.5002, 0.5482], ["Si", 0.9992, 0.8326, 0.5478], ["Si", 0.0001, 0.3339, 0.5478], ["C", 0.1667, 0.5, 0.5339], ["C", 0.3333, 0.8333, 0.5339], ["C", 0.1667, 1.0, 0.5339], ["C", 0.3333, 0.3333, 0.5339], ["C", 0.5, 0.6667, 0.5339], ["C", 0.5, 0.1667, 0.5339], ["C", 0.6667, 0.5, 0.5339], ["C", 0.8333, 0.8333, 0.5339], ["C", 0.6667, 1.0, 0.5339], ["C", 0.8333, 0.3333, 0.5339], ["C", 0.0, 0.6667, 0.5339], ["C", 0.0, 0.1667, 0.5339], ["Si", 0.1667, 0.5, 0.4922], ["Si", 0.3333, 0.8333, 0.4922], ["Si", 0.1667, 1.0, 0.4922], ["Si", 0.3333, 0.3333, 0.4922], ["Si", 0.5, 0.6667, 0.4922], ["Si", 0.5, 0.1667, 0.4922], ["Si", 0.6667, 0.5, 0.4922], ["Si", 0.8333, 0.8333, 0.4922], ["Si", 0.6667, 1.0, 0.4922], ["Si", 0.8333, 0.3333, 0.4922], ["Si", 0.0, 0.6667, 0.4922], ["Si", 0.0, 0.1667, 0.4922], ["C", 0.1667, 0.6667, 0.4783], ["C", 0.3333, 0.0, 0.4783], ["C", 0.1667, 0.1667, 0.4783], ["C", 0.3333, 0.5, 0.4783], ["C", 0.5, 0.8333, 0.4783], ["C", 0.5, 0.3333, 0.4783], ["C", 0.6667, 0.6667, 0.4783], ["C", 0.8333, 0.0, 0.4783], ["C", 0.6667, 0.1667, 0.4783], ["C", 0.8333, 0.5, 0.4783], ["C", 0.0, 0.8333, 0.4783], ["C", 0.0, 0.3333, 0.4783], ["Si", 0.1667, 0.6667, 0.4368], ["Si", 0.3333, 0.0, 0.4368], ["Si", 0.1667, 0.1667, 0.4368], ["Si", 0.3333, 0.5, 0.4368], ["Si", 0.5, 0.8333, 0.4368], ["Si", 0.5, 0.3333, 0.4368], ["Si", 0.6667, 0.6667, 0.4368], ["Si", 0.8333, 0.0, 0.4368], ["Si", 0.6667, 0.1667, 0.4368], ["Si", 0.8333, 0.5, 0.4368], ["Si", 0.0, 0.8333, 0.4368], ["Si", 0.0, 0.3333, 0.4368], ["C", 1.0, 0.5, 0.4231], ["C", 0.1667, 0.8333, 0.4231], ["C", 0.0, 0.0, 0.4231], ["C", 0.1667, 0.3333, 0.4231], ["C", 0.3333, 0.6667, 0.4231], ["C", 0.3333, 0.1667, 0.4231], ["C", 0.5, 0.5, 0.4231], ["C", 0.6667, 0.8333, 0.4231], ["C", 0.5, 1.0, 0.4231], ["C", 0.6667, 0.3333, 0.4231], ["C", 0.8333, 0.6667, 0.4231], ["C", 0.8333, 0.1667, 0.4231], ["Si", 1.0, 0.5, 0.3814], ["Si", 0.1667, 0.8333, 0.3814], ["Si", 0.0, 0.0, 0.3814], ["Si", 0.1667, 0.3333, 0.3814], ["Si", 0.3333, 0.6667, 0.3814], ["Si", 0.3333, 0.1667, 0.3814], ["Si", 0.5, 0.5, 0.3814], ["Si", 0.6667, 0.8333, 0.3814], ["Si", 0.5, 1.0, 0.3814], ["Si", 0.6667, 0.3333, 0.3814], ["Si", 0.8333, 0.6667, 0.3814], ["Si", 0.8333, 0.1667, 0.3814], ["C", 0.1667, 0.6667, 0.3675], ["C", 0.3333, 0.0, 0.3675], ["C", 0.1667, 0.1667, 0.3675], ["C", 0.3333, 0.5, 0.3675], ["C", 0.5, 0.8333, 0.3675], ["C", 0.5, 0.3333, 0.3675], ["C", 0.6667, 0.6667, 0.3675], ["C", 0.8333, 0.0, 0.3675], ["C", 0.6667, 0.1667, 0.3675], ["C", 0.8333, 0.5, 0.3675], ["C", 0.0, 0.8333, 0.3675], ["C", 0.0, 0.3333, 0.3675], ["H", 0.1667, 0.6667, 0.344], ["H", 0.3333, 0.0, 0.344], ["H", 0.1667, 0.1667, 0.344], ["H", 0.3333, 0.5, 0.344], ["H", 0.5, 0.8333, 0.344], ["H", 0.5, 0.3333, 0.344], ["H", 0.6667, 0.6667, 0.344], ["H", 0.8333, 0.0, 0.344], ["H", 0.6667, 0.1667, 0.344], ["H", 0.8333, 0.5, 0.344], ["H", 0.0, 0.8333, 0.344], ["H", 0.0, 0.3333, 0.344], ["Si", 0.0037, 0.5055, 0.9986], ["Si", 0.1681, 0.8379, 0.9982], ["Si", 0.0021, 0.003, 0.9977], ["Si", 0.1681, 0.3379, 0.9992], ["Si", 0.3322, 0.67, 0.001], ["Si", 0.3365, 0.1711, 0.0], ["Si", 0.5025, 0.5036, 0.0035], ["Si", 0.6632, 0.8333, 0.9983], ["Si", 0.5022, 0.0003, 0.0004], ["Si", 0.6693, 0.3382, 0.0005], ["Si", 0.839, 0.6757, 0.001], ["Si", 0.8376, 0.1722, 0.9987], ["C", 0.1664, 0.6701, 0.0139], ["C", 0.3366, 0.0045, 0.0134], ["C", 0.1679, 0.1696, 0.0126], ["C", 0.3337, 0.5017, 0.0145], ["C", 0.5014, 0.8353, 0.0144], ["C", 0.502, 0.3359, 0.0144], ["C", 0.6693, 0.6714, 0.0143], ["C", 0.8333, 0.0014, 0.0116], ["C", 0.6696, 0.1703, 0.0131], ["C", 0.8361, 0.5048, 0.0133], ["C", 0.0033, 0.8402, 0.0139], ["C", 0.0022, 0.3376, 0.0131], ["Si", 0.1663, 0.6673, 0.0551], ["Si", 0.3335, 0.0004, 0.0551], ["Si", 0.1664, 0.1666, 0.0549], ["Si", 0.3327, 0.5, 0.0559], ["Si", 0.5005, 0.8338, 0.0556], ["Si", 0.5001, 0.3333, 0.056], ["Si", 0.6675, 0.6683, 0.0558], ["Si", 0.8331, 0.9998, 0.0544], ["Si", 0.6674, 0.1672, 0.0552], ["Si", 0.8343, 0.5009, 0.0552], ["Si", 0.0009, 0.835, 0.0552], ["Si", 0.0004, 0.3342, 0.055], ["C", 0.1667, 0.5, 0.0691], ["C", 0.3333, 0.8333, 0.0691], ["C", 0.1667, 1.0, 0.0691], ["C", 0.3333, 0.3333, 0.0691], ["C", 0.5, 0.6667, 0.0691], ["C", 0.5, 0.1667, 0.0691], ["C", 0.6667, 0.5, 0.0691], ["C", 0.8333, 0.8333, 0.0691], ["C", 0.6667, 1.0, 0.0691], ["C", 0.8333, 0.3333, 0.0691], ["C", 0.0, 0.6667, 0.0691], ["C", 0.0, 0.1667, 0.0691], ["Si", 0.1667, 0.5, 0.1108], ["Si", 0.3333, 0.8333, 0.1108], ["Si", 0.1667, 1.0, 0.1108], ["Si", 0.3333, 0.3333, 0.1108], ["Si", 0.5, 0.6667, 0.1108], ["Si", 0.5, 0.1667, 0.1108], ["Si", 0.6667, 0.5, 0.1108], ["Si", 0.8333, 0.8333, 0.1108], ["Si", 0.6667, 1.0, 0.1108], ["Si", 0.8333, 0.3333, 0.1108], ["Si", 0.0, 0.6667, 0.1108], ["Si", 0.0, 0.1667, 0.1108], ["C", 0.1667, 0.6667, 0.1247], ["C", 0.3333, 0.0, 0.1247], ["C", 0.1667, 0.1667, 0.1247], ["C", 0.3333, 0.5, 0.1247], ["C", 0.5, 0.8333, 0.1247], ["C", 0.5, 0.3333, 0.1247], ["C", 0.6667, 0.6667, 0.1247], ["C", 0.8333, 0.0, 0.1247], ["C", 0.6667, 0.1667, 0.1247], ["C", 0.8333, 0.5, 0.1247], ["C", 0.0, 0.8333, 0.1247], ["C", 0.0, 0.3333, 0.1247], ["Si", 0.1667, 0.6667, 0.1662], ["Si", 0.3333, 0.0, 0.1662], ["Si", 0.1667, 0.1667, 0.1662], ["Si", 0.3333, 0.5, 0.1662], ["Si", 0.5, 0.8333, 0.1662], ["Si", 0.5, 0.3333, 0.1662], ["Si", 0.6667, 0.6667, 0.1662], ["Si", 0.8333, 0.0, 0.1662], ["Si", 0.6667, 0.1667, 0.1662], ["Si", 0.8333, 0.5, 0.1662], ["Si", 0.0, 0.8333, 0.1662], ["Si", 0.0, 0.3333, 0.1662], ["C", 1.0, 0.5, 0.1799], ["C", 0.1667, 0.8333, 0.1799], ["C", 0.0, 0.0, 0.1799], ["C", 0.1667, 0.3333, 0.1799], ["C", 0.3333, 0.6667, 0.1799], ["C", 0.3333, 0.1667, 0.1799], ["C", 0.5, 0.5, 0.1799], ["C", 0.6667, 0.8333, 0.1799], ["C", 0.5, 1.0, 0.1799], ["C", 0.6667, 0.3333, 0.1799], ["C", 0.8333, 0.6667, 0.1799], ["C", 0.8333, 0.1667, 0.1799], ["Si", 1.0, 0.5, 0.2216], ["Si", 0.1667, 0.8333, 0.2216], ["Si", 0.0, 0.0, 0.2216], ["Si", 0.1667, 0.3333, 0.2216], ["Si", 0.3333, 0.6667, 0.2216], ["Si", 0.3333, 0.1667, 0.2216], ["Si", 0.5, 0.5, 0.2216], ["Si", 0.6667, 0.8333, 0.2216], ["Si", 0.5, 1.0, 0.2216], ["Si", 0.6667, 0.3333, 0.2216], ["Si", 0.8333, 0.6667, 0.2216], ["Si", 0.8333, 0.1667, 0.2216], ["C", 0.1667, 0.6667, 0.2355], ["C", 0.3333, 0.0, 0.2355], ["C", 0.1667, 0.1667, 0.2355], ["C", 0.3333, 0.5, 0.2355], ["C", 0.5, 0.8333, 0.2355], ["C", 0.5, 0.3333, 0.2355], ["C", 0.6667, 0.6667, 0.2355], ["C", 0.8333, 0.0, 0.2355], ["C", 0.6667, 0.1667, 0.2355], ["C", 0.8333, 0.5, 0.2355], ["C", 0.0, 0.8333, 0.2355], ["C", 0.0, 0.3333, 0.2355], ["H", 0.1667, 0.6667, 0.259], ["H", 0.3333, 0.0, 0.259], ["H", 0.1667, 0.1667, 0.259], ["H", 0.3333, 0.5, 0.259], ["H", 0.5, 0.8333, 0.259], ["H", 0.5, 0.3333, 0.259], ["H", 0.6667, 0.6667, 0.259], ["H", 0.8333, 0.0, 0.259], ["H", 0.6667, 0.1667, 0.259], ["H", 0.8333, 0.5, 0.259], ["H", 0.0, 0.8333, 0.259], ["H", 0.0, 0.3333, 0.259], ["O", 0.0087, 0.4881, 0.8367], ["Si", 0.124, 0.3125, 0.706], ["Si", 0.7764, 0.0226, 0.8739], ["O", 0.7036, 0.0356, 0.7285], ["Si", 0.5104, 0.8447, 0.6509], ["Mg", 0.0167, 0.3675, 0.8695], ["Mg", 0.5308, 0.56, 0.8904], ["Si", 0.8799, 0.5368, 0.7516], ["O", 0.1955, 0.4041, 0.8057], ["Mg", 0.2743, 0.0452, 0.7618], ["O", 0.359, 0.6938, 0.6401], ["N", 0.8497, 0.0171, 0.9069], ["O", 0.1688, 0.8435, 0.638], ["Mg", 0.9848, 0.9601, 0.8785], ["O", 0.7123, 0.3674, 0.8181], ["O", 0.9331, 0.929, 0.7534], ["Mg", 0.2576, 0.3504, 0.7708], ["N", 0.1675, 0.8423, 0.9616], ["O", 0.41, 0.5407, 0.756], ["O", 0.503, 0.9812, 0.6376], ["O", 0.6836, 0.3375, 0.6409], ["O", 0.6245, 0.8133, 0.7699], ["Mg", 0.0072, 0.1896, 0.9336], ["Mg", 0.1854, 0.5286, 0.9324], ["Si", 0.8333, 0.6374, 0.8944], ["Mg", 0.3323, 0.8403, 0.9413], ["O", 0.8228, 0.9286, 0.8516], ["Mg", 0.8288, 0.8485, 0.937], ["O", 0.4102, 0.5559, 0.9218], ["O", 0.6617, 0.3423, 0.9642], ["O", 0.7385, 0.5513, 0.7613], ["O", 0.8463, 0.183, 0.7783], ["O", 0.1639, 0.337, 0.6402], ["Mg", 0.7523, 0.7429, 0.7539], ["O", 0.6602, 0.1768, 0.9178], ["O", 0.3427, 0.0053, 0.9132], ["O", 0.6498, 0.8335, 0.6373], ["O", 0.7449, 0.5657, 0.8631], ["Si", 0.1125, 0.7909, 0.7129], ["Mg", 0.6887, 0.5185, 0.9454], ["Si", 0.2601, 0.2482, 0.8813], ["O", 0.3191, 0.8365, 0.8459], ["O", 0.3489, 0.1864, 0.963], ["Si", 0.4767, 0.6729, 0.7811], ["O", 0.5375, 0.8624, 0.6855], ["Mg", 0.3319, 0.3458, 0.942], ["O", 0.4926, 0.1504, 0.8532], ["Mg", 0.3396, 0.3416, 0.6645], ["Mg", 0.7073, 0.7344, 0.8346], ["Mg", 0.8814, 0.5716, 0.8296], ["O", 0.2055, 0.3475, 0.8636], ["O", 0.4983, 0.4098, 0.6937], ["Mg", 0.1597, 0.2277, 0.8257], ["O", 0.9766, 0.2998, 0.6912], ["O", 0.1366, 0.1754, 0.6916], ["Mg", 0.9858, 0.1169, 0.7705], ["N", 0.3397, 0.6672, 0.9637], ["Mg", 0.8773, 0.3433, 0.8047], ["O", 0.0887, 0.2797, 0.7408], ["Mg", 0.1869, 0.0151, 0.9391], ["Mg", 0.6067, 0.4534, 0.795], ["Mg", 0.3337, 0.1152, 0.8263], ["Mg", 0.9824, 0.1546, 0.66], ["Mg", 0.6371, 0.4768, 0.6616], ["O", 0.0103, 0.5077, 0.6409], ["O", 0.8767, 0.7384, 0.8131], ["Mg", 0.9987, 0.9867, 0.7134], ["O", 0.1885, 0.1886, 0.9137], ["Mg", 0.0019, 0.6764, 0.9421], ["O", 0.8352, 0.1705, 0.6383], ["Mg", 0.172, 0.0038, 0.6596], ["Mg", 0.8449, 0.3437, 0.9336], ["Mg", 0.3796, 0.4942, 0.8317], ["Mg", 0.6607, 0.0064, 0.7718], ["Mg", 0.2043, 0.8345, 0.8847], ["O", 0.8449, 0.1792, 0.9625], ["N", 0.8189, 0.6565, 0.6429], ["O", 0.3238, 0.1722, 0.64], ["O", 0.5081, 0.9971, 0.964], ["Mg", 0.6904, 0.0246, 0.9381], ["O", 0.2731, 0.9373, 0.7976], ["O", 0.9674, 0.5183, 0.7796], ["O", 0.8419, 0.6852, 0.9647], ["N", 0.9966, 0.7909, 0.8962], ["Mg", 0.5075, 0.1603, 0.944], ["O", 0.1364, 0.6826, 0.6916], ["Mg", 0.8613, 0.2487, 0.7343], ["O", 0.7083, 0.6584, 0.9128], ["O", 0.004, 0.0073, 0.9609], ["Si", 0.373, 0.8679, 0.8111], ["O", 0.8361, 0.181, 0.8554], ["O", 0.9943, 0.7009, 0.7386], ["O", 0.4361, 0.346, 0.8866], ["O", 0.8379, 0.4112, 0.7278], ["O", 0.2386, 0.9395, 0.7267], ["O", 0.5406, 0.0003, 0.8048], ["O", 0.2641, 0.4642, 0.6962], ["O", 0.0321, 0.8533, 0.6892], ["Mg", 0.8234, 0.8303, 0.6591], ["Si", 0.4824, 0.6557, 0.9515], ["Mg", 0.5756, 0.356, 0.8526], ["O", 0.5512, 0.6067, 0.8041], ["Mg", 0.4733, 0.5491, 0.7146], ["N", 0.1696, 0.125, 0.7879], ["O", 0.1877, 0.1035, 0.8588], ["O", 0.5988, 0.9592, 0.8734], ["O", 0.0211, 0.3653, 0.9121], ["O", 0.9974, 0.9986, 0.6386], ["Mg", 0.6468, 0.1356, 0.836], ["Mg", 0.0253, 0.8921, 0.7913], ["Mg", 0.8443, 0.3285, 0.6612], ["O", 0.4267, 0.3353, 0.8215], ["Si", 0.6822, 0.9071, 0.7064], ["O", 0.8361, 0.5151, 0.916], ["O", 0.1708, 0.3411, 0.9628], ["O", 0.8365, 0.9757, 0.6878], ["N", 0.3533, 0.715, 0.7949], ["N", 0.643, 0.8126, 0.9593], ["Mg", 0.1484, 0.5586, 0.8033], ["O", 0.5064, 0.5128, 0.9659], ["O", 0.2697, 0.7137, 0.9046], ["Mg", 0.5141, 0.0761, 0.8891], ["O", 0.0029, 0.5082, 0.9623], ["Mg", 0.187, 0.5538, 0.6678], ["Mg", 0.4189, 0.7615, 0.8725], ["Mg", 0.0077, 0.6856, 0.6589], ["O", 0.4894, 0.4937, 0.6382], ["O", 0.5059, 0.6527, 0.858], ["O", 0.6562, 0.747, 0.7154]]}, "structure_after_r2scan": {"lattice_angstrom": [[9.228, 5.328, 0.0], [-9.228, 5.328, 0.0], [0.0, 0.0, 45.447]], "sites_fractional": [["Si", 0.9991, 0.4984, 0.6035], ["Si", 0.1669, 0.8356, 0.6026], ["Si", 0.9992, 0.9974, 0.6019], ["Si", 0.1641, 0.3329, 0.6039], ["Si", 0.3338, 0.667, 0.6016], ["Si", 0.3328, 0.1685, 0.604], ["Si", 0.4971, 0.4988, 0.6028], ["Si", 0.6638, 0.8307, 0.5998], ["Si", 0.4989, 0.9997, 0.6016], ["Si", 0.6677, 0.3323, 0.6045], ["Si", 0.8288, 0.6616, 0.6055], ["Si", 0.8306, 0.165, 0.6025], ["C", 0.1664, 0.6663, 0.5899], ["C", 0.3337, 0.0019, 0.5894], ["C", 0.1654, 0.167, 0.5895], ["C", 0.3304, 0.4993, 0.5894], ["C", 0.4981, 0.8325, 0.5877], ["C", 0.5008, 0.3327, 0.5899], ["C", 0.6651, 0.6649, 0.589], ["C", 0.8321, 0.9987, 0.5889], ["C", 0.665, 0.1658, 0.5893], ["C", 0.8333, 0.4985, 0.5899], ["C", 0.9973, 0.8302, 0.5892], ["C", 0.9986, 0.3325, 0.5894], ["Si", 0.1662, 0.6662, 0.5477], ["Si", 0.3334, 0.001, 0.5477], ["Si", 0.1666, 0.1669, 0.5478], ["Si", 0.3324, 0.4996, 0.5476], ["Si", 0.4993, 0.8328, 0.5466], ["Si", 0.5004, 0.3329, 0.5481], ["Si", 0.6669, 0.6659, 0.5476], ["Si", 0.8335, 0.9999, 0.5472], ["Si", 0.6663, 0.1671, 0.5477], ["Si", 0.8333, 0.4998, 0.5482], ["Si", 0.999, 0.8322, 0.5478], ["Si", 0.9998, 0.3333, 0.5478], ["C", 0.1667, 0.5, 0.5339], ["C", 0.3333, 0.8333, 0.5339], ["C", 0.1667, 1.0, 0.5339], ["C", 0.3333, 0.3333, 0.5339], ["C", 0.5, 0.6667, 0.5339], ["C", 0.5, 0.1667, 0.5339], ["C", 0.6667, 0.5, 0.5339], ["C", 0.8333, 0.8333, 0.5339], ["C", 0.6667, 1.0, 0.5339], ["C", 0.8333, 0.3333, 0.5339], ["C", 0.0, 0.6667, 0.5339], ["C", 0.0, 0.1667, 0.5339], ["Si", 0.1667, 0.5, 0.4922], ["Si", 0.3333, 0.8333, 0.4922], ["Si", 0.1667, 1.0, 0.4922], ["Si", 0.3333, 0.3333, 0.4922], ["Si", 0.5, 0.6667, 0.4922], ["Si", 0.5, 0.1667, 0.4922], ["Si", 0.6667, 0.5, 0.4922], ["Si", 0.8333, 0.8333, 0.4922], ["Si", 0.6667, 1.0, 0.4922], ["Si", 0.8333, 0.3333, 0.4922], ["Si", 0.0, 0.6667, 0.4922], ["Si", 0.0, 0.1667, 0.4922], ["C", 0.1667, 0.6667, 0.4783], ["C", 0.3333, 0.0, 0.4783], ["C", 0.1667, 0.1667, 0.4783], ["C", 0.3333, 0.5, 0.4783], ["C", 0.5, 0.8333, 0.4783], ["C", 0.5, 0.3333, 0.4783], ["C", 0.6667, 0.6667, 0.4783], ["C", 0.8333, 0.0, 0.4783], ["C", 0.6667, 0.1667, 0.4783], ["C", 0.8333, 0.5, 0.4783], ["C", 0.0, 0.8333, 0.4783], ["C", 0.0, 0.3333, 0.4783], ["Si", 0.1667, 0.6667, 0.4368], ["Si", 0.3333, 0.0, 0.4368], ["Si", 0.1667, 0.1667, 0.4368], ["Si", 0.3333, 0.5, 0.4368], ["Si", 0.5, 0.8333, 0.4368], ["Si", 0.5, 0.3333, 0.4368], ["Si", 0.6667, 0.6667, 0.4368], ["Si", 0.8333, 0.0, 0.4368], ["Si", 0.6667, 0.1667, 0.4368], ["Si", 0.8333, 0.5, 0.4368], ["Si", 0.0, 0.8333, 0.4368], ["Si", 0.0, 0.3333, 0.4368], ["C", 1.0, 0.5, 0.4231], ["C", 0.1667, 0.8333, 0.4231], ["C", 0.0, 0.0, 0.4231], ["C", 0.1667, 0.3333, 0.4231], ["C", 0.3333, 0.6667, 0.4231], ["C", 0.3333, 0.1667, 0.4231], ["C", 0.5, 0.5, 0.4231], ["C", 0.6667, 0.8333, 0.4231], ["C", 0.5, 1.0, 0.4231], ["C", 0.6667, 0.3333, 0.4231], ["C", 0.8333, 0.6667, 0.4231], ["C", 0.8333, 0.1667, 0.4231], ["Si", 1.0, 0.5, 0.3814], ["Si", 0.1667, 0.8333, 0.3814], ["Si", 0.0, 0.0, 0.3814], ["Si", 0.1667, 0.3333, 0.3814], ["Si", 0.3333, 0.6667, 0.3814], ["Si", 0.3333, 0.1667, 0.3814], ["Si", 0.5, 0.5, 0.3814], ["Si", 0.6667, 0.8333, 0.3814], ["Si", 0.5, 1.0, 0.3814], ["Si", 0.6667, 0.3333, 0.3814], ["Si", 0.8333, 0.6667, 0.3814], ["Si", 0.8333, 0.1667, 0.3814], ["C", 0.1667, 0.6667, 0.3675], ["C", 0.3333, 0.0, 0.3675], ["C", 0.1667, 0.1667, 0.3675], ["C", 0.3333, 0.5, 0.3675], ["C", 0.5, 0.8333, 0.3675], ["C", 0.5, 0.3333, 0.3675], ["C", 0.6667, 0.6667, 0.3675], ["C", 0.8333, 0.0, 0.3675], ["C", 0.6667, 0.1667, 0.3675], ["C", 0.8333, 0.5, 0.3675], ["C", 0.0, 0.8333, 0.3675], ["C", 0.0, 0.3333, 0.3675], ["H", 0.1667, 0.6667, 0.344], ["H", 0.3333, 0.0, 0.344], ["H", 0.1667, 0.1667, 0.344], ["H", 0.3333, 0.5, 0.344], ["H", 0.5, 0.8333, 0.344], ["H", 0.5, 0.3333, 0.344], ["H", 0.6667, 0.6667, 0.344], ["H", 0.8333, 0.0, 0.344], ["H", 0.6667, 0.1667, 0.344], ["H", 0.8333, 0.5, 0.344], ["H", 0.0, 0.8333, 0.344], ["H", 0.0, 0.3333, 0.344], ["Si", 0.0021, 0.5011, 0.9993], ["Si", 0.1659, 0.8338, 0.9986], ["Si", 0.0014, 0.0, 0.9984], ["Si", 0.1669, 0.3345, 0.9996], ["Si", 0.3321, 0.6665, 0.0012], ["Si", 0.3357, 0.1675, 0.0004], ["Si", 0.501, 0.5004, 0.0031], ["Si", 0.6626, 0.8307, 0.9986], ["Si", 0.5007, 0.997, 0.0005], ["Si", 0.6679, 0.334, 0.0007], ["Si", 0.8384, 0.6721, 0.0012], ["Si", 0.8352, 0.1675, 0.9988], ["C", 0.1659, 0.6667, 0.014], ["C", 0.3352, 0.0012, 0.0135], ["C", 0.1675, 0.1672, 0.0129], ["C", 0.3332, 0.4986, 0.0146], ["C", 0.5006, 0.8327, 0.0146], ["C", 0.5011, 0.3337, 0.0143], ["C", 0.6681, 0.6678, 0.0141], ["C", 0.8326, 0.9986, 0.012], ["C", 0.6683, 0.1669, 0.0133], ["C", 0.8349, 0.5014, 0.0135], ["C", 0.0018, 0.8369, 0.0143], ["C", 0.0005, 0.3336, 0.0132], ["Si", 0.1663, 0.6667, 0.0552], ["Si", 0.3333, 0.9998, 0.0551], ["Si", 0.1664, 0.1663, 0.0549], ["Si", 0.3326, 0.4994, 0.0558], ["Si", 0.5003, 0.8334, 0.0556], ["Si", 0.4999, 0.333, 0.0559], ["Si", 0.6672, 0.6676, 0.0556], ["Si", 0.8328, 0.9992, 0.0545], ["Si", 0.6672, 0.1666, 0.0551], ["Si", 0.834, 0.5003, 0.0553], ["Si", 0.0006, 0.8343, 0.0553], ["Si", 0.0001, 0.3334, 0.055], ["C", 0.1667, 0.5, 0.0691], ["C", 0.3333, 0.8333, 0.0691], ["C", 0.1667, 1.0, 0.0691], ["C", 0.3333, 0.3333, 0.0691], ["C", 0.5, 0.6667, 0.0691], ["C", 0.5, 0.1667, 0.0691], ["C", 0.6667, 0.5, 0.0691], ["C", 0.8333, 0.8333, 0.0691], ["C", 0.6667, 1.0, 0.0691], ["C", 0.8333, 0.3333, 0.0691], ["C", 0.0, 0.6667, 0.0691], ["C", 0.0, 0.1667, 0.0691], ["Si", 0.1667, 0.5, 0.1108], ["Si", 0.3333, 0.8333, 0.1108], ["Si", 0.1667, 1.0, 0.1108], ["Si", 0.3333, 0.3333, 0.1108], ["Si", 0.5, 0.6667, 0.1108], ["Si", 0.5, 0.1667, 0.1108], ["Si", 0.6667, 0.5, 0.1108], ["Si", 0.8333, 0.8333, 0.1108], ["Si", 0.6667, 1.0, 0.1108], ["Si", 0.8333, 0.3333, 0.1108], ["Si", 0.0, 0.6667, 0.1108], ["Si", 0.0, 0.1667, 0.1108], ["C", 0.1667, 0.6667, 0.1247], ["C", 0.3333, 0.0, 0.1247], ["C", 0.1667, 0.1667, 0.1247], ["C", 0.3333, 0.5, 0.1247], ["C", 0.5, 0.8333, 0.1247], ["C", 0.5, 0.3333, 0.1247], ["C", 0.6667, 0.6667, 0.1247], ["C", 0.8333, 0.0, 0.1247], ["C", 0.6667, 0.1667, 0.1247], ["C", 0.8333, 0.5, 0.1247], ["C", 0.0, 0.8333, 0.1247], ["C", 0.0, 0.3333, 0.1247], ["Si", 0.1667, 0.6667, 0.1662], ["Si", 0.3333, 0.0, 0.1662], ["Si", 0.1667, 0.1667, 0.1662], ["Si", 0.3333, 0.5, 0.1662], ["Si", 0.5, 0.8333, 0.1662], ["Si", 0.5, 0.3333, 0.1662], ["Si", 0.6667, 0.6667, 0.1662], ["Si", 0.8333, 0.0, 0.1662], ["Si", 0.6667, 0.1667, 0.1662], ["Si", 0.8333, 0.5, 0.1662], ["Si", 0.0, 0.8333, 0.1662], ["Si", 0.0, 0.3333, 0.1662], ["C", 1.0, 0.5, 0.1799], ["C", 0.1667, 0.8333, 0.1799], ["C", 0.0, 0.0, 0.1799], ["C", 0.1667, 0.3333, 0.1799], ["C", 0.3333, 0.6667, 0.1799], ["C", 0.3333, 0.1667, 0.1799], ["C", 0.5, 0.5, 0.1799], ["C", 0.6667, 0.8333, 0.1799], ["C", 0.5, 1.0, 0.1799], ["C", 0.6667, 0.3333, 0.1799], ["C", 0.8333, 0.6667, 0.1799], ["C", 0.8333, 0.1667, 0.1799], ["Si", 1.0, 0.5, 0.2216], ["Si", 0.1667, 0.8333, 0.2216], ["Si", 0.0, 0.0, 0.2216], ["Si", 0.1667, 0.3333, 0.2216], ["Si", 0.3333, 0.6667, 0.2216], ["Si", 0.3333, 0.1667, 0.2216], ["Si", 0.5, 0.5, 0.2216], ["Si", 0.6667, 0.8333, 0.2216], ["Si", 0.5, 1.0, 0.2216], ["Si", 0.6667, 0.3333, 0.2216], ["Si", 0.8333, 0.6667, 0.2216], ["Si", 0.8333, 0.1667, 0.2216], ["C", 0.1667, 0.6667, 0.2355], ["C", 0.3333, 0.0, 0.2355], ["C", 0.1667, 0.1667, 0.2355], ["C", 0.3333, 0.5, 0.2355], ["C", 0.5, 0.8333, 0.2355], ["C", 0.5, 0.3333, 0.2355], ["C", 0.6667, 0.6667, 0.2355], ["C", 0.8333, 0.0, 0.2355], ["C", 0.6667, 0.1667, 0.2355], ["C", 0.8333, 0.5, 0.2355], ["C", 0.0, 0.8333, 0.2355], ["C", 0.0, 0.3333, 0.2355], ["H", 0.1667, 0.6667, 0.259], ["H", 0.3333, 0.0, 0.259], ["H", 0.1667, 0.1667, 0.259], ["H", 0.3333, 0.5, 0.259], ["H", 0.5, 0.8333, 0.259], ["H", 0.5, 0.3333, 0.259], ["H", 0.6667, 0.6667, 0.259], ["H", 0.8333, 0.0, 0.259], ["H", 0.6667, 0.1667, 0.259], ["H", 0.8333, 0.5, 0.259], ["H", 0.0, 0.8333, 0.259], ["H", 0.0, 0.3333, 0.259], ["O", 0.9952, 0.4606, 0.8351], ["Si", 0.1177, 0.2978, 0.7061], ["Si", 0.7638, 0.994, 0.8778], ["O", 0.688, 0.0106, 0.7297], ["Si", 0.5059, 0.8385, 0.6506], ["Mg", 0.9997, 0.3391, 0.8701], ["Mg", 0.5376, 0.5465, 0.8899], ["Si", 0.859, 0.5099, 0.7494], ["O", 0.1791, 0.3729, 0.8042], ["Mg", 0.2583, 0.9945, 0.7682], ["O", 0.3551, 0.6884, 0.6399], ["N", 0.8611, 0.005, 0.9081], ["O", 0.167, 0.8411, 0.6382], ["Mg", 0.9763, 0.9405, 0.8785], ["O", 0.7029, 0.3434, 0.8177], ["O", 0.9127, 0.9132, 0.754], ["Mg", 0.2536, 0.3257, 0.7704], ["N", 0.1626, 0.8353, 0.962], ["O", 0.4, 0.5184, 0.7562], ["O", 0.5006, 0.9768, 0.6379], ["O", 0.6796, 0.3337, 0.6407], ["O", 0.6175, 0.7841, 0.771], ["Mg", 0.0043, 0.1777, 0.9347], ["Mg", 0.1683, 0.5114, 0.9357], ["Si", 0.8302, 0.6212, 0.8945], ["Mg", 0.3265, 0.83, 0.9426], ["O", 0.8037, 0.9016, 0.8535], ["Mg", 0.8291, 0.8407, 0.9385], ["O", 0.424, 0.5744, 0.9191], ["O", 0.6602, 0.3354, 0.9644], ["O", 0.7185, 0.52, 0.7614], ["O", 0.8358, 0.165, 0.7779], ["O", 0.1612, 0.3355, 0.6403], ["Mg", 0.7422, 0.7163, 0.7517], ["O", 0.6571, 0.17, 0.9176], ["O", 0.3386, 0.9917, 0.9135], ["O", 0.6466, 0.8302, 0.6371], ["O", 0.7302, 0.5374, 0.8647], ["Si", 0.0993, 0.7678, 0.7137], ["Mg", 0.689, 0.5118, 0.9459], ["Si", 0.2534, 0.2341, 0.8823], ["O", 0.3306, 0.811, 0.8515], ["O", 0.348, 0.1803, 0.9633], ["Si", 0.4695, 0.6457, 0.7821], ["O", 0.5296, 0.8496, 0.6854], ["Mg", 0.3298, 0.3377, 0.9428], ["O", 0.4935, 0.1292, 0.8542], ["Mg", 0.3373, 0.3377, 0.6633], ["Mg", 0.6882, 0.7121, 0.835], ["Mg", 0.8696, 0.5498, 0.8319], ["O", 0.1976, 0.3294, 0.8634], ["O", 0.4948, 0.4052, 0.6924], ["Mg", 0.1698, 0.2094, 0.8255], ["O", 0.9682, 0.2833, 0.6921], ["O", 0.1315, 0.1631, 0.6909], ["Mg", 0.9819, 0.1075, 0.7715], ["N", 0.3395, 0.6592, 0.9641], ["Mg", 0.8713, 0.3327, 0.8013], ["O", 0.0864, 0.2578, 0.7407], ["Mg", 0.1867, 0.0098, 0.9401], ["Mg", 0.5945, 0.4271, 0.796], ["Mg", 0.3274, 0.0846, 0.8298], ["Mg", 0.9776, 0.1476, 0.6598], ["Mg", 0.6352, 0.4747, 0.661], ["O", 0.0064, 0.5012, 0.6407], ["O", 0.8563, 0.7094, 0.8142], ["Mg", 0.9918, 0.9759, 0.7145], ["O", 0.1884, 0.1833, 0.9151], ["Mg", 0.0038, 0.6668, 0.9417], ["O", 0.8325, 0.1664, 0.6383], ["Mg", 0.1696, 0.0015, 0.6598], ["Mg", 0.8389, 0.3309, 0.9343], ["Mg", 0.3629, 0.4797, 0.8323], ["Mg", 0.6562, 0.9778, 0.7735], ["Mg", 0.2016, 0.8174, 0.8858], ["O", 0.839, 0.1691, 0.9625], ["N", 0.8194, 0.6541, 0.643], ["O", 0.3214, 0.1685, 0.6399], ["O", 0.5042, 0.9916, 0.9643], ["Mg", 0.6837, 0.0118, 0.937], ["O", 0.2942, 0.9196, 0.8034], ["O", 0.962, 0.5023, 0.7757], ["O", 0.842, 0.679, 0.9648], ["N", 0.9933, 0.7712, 0.8933], ["Mg", 0.5053, 0.1531, 0.9435], ["O", 0.1236, 0.6617, 0.6918], ["Mg", 0.8428, 0.2214, 0.7333], ["O", 0.7115, 0.6499, 0.913], ["O", 0.0047, 0.0033, 0.9618], ["Si", 0.3844, 0.8413, 0.8168], ["O", 0.8084, 0.1486, 0.8596], ["O", 0.9526, 0.6713, 0.7337], ["O", 0.4297, 0.3319, 0.8875], ["O", 0.8122, 0.3792, 0.7266], ["O", 0.2246, 0.8901, 0.7333], ["O", 0.5548, 0.9656, 0.8102], ["O", 0.2553, 0.4514, 0.6966], ["O", 0.0442, 0.8551, 0.6907], ["Mg", 0.8177, 0.8262, 0.6579], ["Si", 0.4843, 0.6556, 0.9509], ["Mg", 0.5618, 0.3321, 0.8543], ["O", 0.5373, 0.5737, 0.8049], ["Mg", 0.4618, 0.5348, 0.7146], ["N", 0.1547, 0.0894, 0.7892], ["O", 0.1839, 0.0865, 0.8607], ["O", 0.5895, 0.9151, 0.8878], ["O", 0.0138, 0.3493, 0.9127], ["O", 0.9936, 0.9939, 0.6386], ["Mg", 0.6524, 0.1372, 0.8343], ["Mg", 0.9851, 0.8738, 0.7926], ["Mg", 0.8383, 0.3229, 0.6612], ["O", 0.4095, 0.305, 0.8228], ["Si", 0.6719, 0.8891, 0.7065], ["O", 0.8343, 0.5034, 0.9169], ["O", 0.1703, 0.338, 0.9631], ["O", 0.8287, 0.9615, 0.6887], ["N", 0.3512, 0.6857, 0.7991], ["N", 0.6434, 0.8095, 0.9598], ["Mg", 0.1399, 0.5357, 0.802], ["O", 0.5028, 0.5083, 0.9649], ["O", 0.2414, 0.6885, 0.9087], ["Mg", 0.5119, 0.0501, 0.8898], ["O", 0.0004, 0.4997, 0.963], ["Mg", 0.1816, 0.5401, 0.6668], ["Mg", 0.4071, 0.7202, 0.8819], ["Mg", 0.0082, 0.6811, 0.6586], ["O", 0.4879, 0.4931, 0.638], ["O", 0.4964, 0.6315, 0.8582], ["O", 0.6446, 0.7286, 0.7148]]}, "definitions": "The barrier for holes is the channel's valence edge less the insulator's, and that for electrons is the insulator's conduction edge less the channel's. By our own rule, the glass's valence edge passes over one filled level for every 20 anions, which in oxides usually puts it 0.2 to 0.7 eV under the highest, and with nitrogen can put it further. Its conduction edge passes over up to as many empty levels that are spread over fewer than ten atoms.", "run_times": ["r²SCAN and HSE06 on the channel's crystal (8 atoms): 8 s on 16 vCPUs (Intel Xeon).", "melt, quench and vibrations of the glass with PET-MAD, 6 runs (129 atoms): 1,455 to 1,826 s each on 4 vCPUs (Intel Xeon).", "r²SCAN relaxation of the glass in the DFT code, 6 runs (129 atoms): 192 to 346 s each on 16 vCPUs (Intel Xeon).", "levels of the glass in the DFT code, once with HSE06 and twice with dielectric-dependent PBE0, 6 runs (129 atoms): 408 to 715 s each on 16 vCPUs (Intel Xeon).", "melt and quench of the insulator on the channel with PET-MAD, 10 runs (297 atoms): 570 to 1,697 s each on 16 vCPUs (AMD EPYC, Intel Xeon).", "r²SCAN relaxation of the stack in the DFT code, 10 runs (393 atoms): 175 to 640 s each on 16 vCPUs (Intel Xeon)."]}